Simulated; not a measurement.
{"formula": "Sc2Si2O7", "space_group": "C2/m", "property": "core-level binding energy in X-ray photoemission", "of": {"line": "Sc 2p3/2"}, "method": {"name": "HSE06 without the valence electrons' spin–orbit coupling, with a core electron taken out of one atom in a supercell of 55 atoms, and the valence electrons relaxed (ΔSCF)", "program": "dft", "known_error": "In our tests without moments, this calculation in HSE06 missed 25 measured lines of B to Ti by 0.45 eV on average, mostly on the low side."}, "notes": ["The hole leaves the supercell charged. The DFT code adds 0.72 eV for its periodic images, with the electrons' permittivity of 3.2 to 3.5 that it gives in r²SCAN.", "Counted from the valence band's top, an energy tells as much of that top as of the atom's charge, and a spectrum that is counted from the Fermi level would lie higher.", "The energies are the calculation's own, with no measured line to set their scale. In the supercell, the DFT code's search for a lower state of the electrons was off. Satellites, vibrations and surfaces are left out.", "The remaining notes are on the crystal's structure and ground state.", "The gap in r²SCAN is typically 20 to 30% too narrow, by our tests."], "structure": {"cell": {"a": 6.514, "b": 8.5, "c": 4.688, "beta": 102.81}, "sites": [["Sc", "4g", 0, 0.3097, 0], ["Si", "4i", 0.2239, 0, 0.408], ["O", "2c", 0, 0, 0.5], ["O", "4i", 0.3939, 0, 0.7204], ["O", "8j", 0.2359, 0.1575, 0.2131]], "relaxed_in": "r²SCAN", "starting_structure": "a measured one from the Crystallography Open Database"}, "values": {"binding_energy_from_the_valence_band_top_eV": 398.44, "counted_from": "the valence band's top"}, "ground_state": {"method": "r²SCAN", "program": "dft", "energy_above_hull_meV_per_atom": 0, "magnetic_order": "none"}, "notes_on_the_results": {"notes": ["The same calculation in plain r²SCAN gives 401.43 eV. Part of that difference is the core's own, and alike in all of the element's crystals."]}, "run_times": {"this_property": ["HSE06 single point (11 atoms, 30 k-points): 5 s on 16 vCPUs (AMD EPYC).", "r²SCAN DFPT permittivity and Born charges with their ground state (11 atoms, 80 k-points, 80-point k-mesh for the density and further k-points of its own for the field's response): 6 s on 16 vCPUs (AMD EPYC).", "pydefect, image-charge correction: 1 s on 4 vCPUs (AMD EPYC).", "HSE06 ΔSCF core-level binding energy from a ground state and a spin-polarised core-hole run (55 atoms, 6 k-points): 8.3 min on 16 vCPUs (AMD EPYC).", "r²SCAN single point (11 atoms, 30 k-points): 5 s on 4 vCPUs (AMD EPYC).", "r²SCAN ΔSCF core-level binding energy from a ground state and a spin-polarised core-hole run (55 atoms, 6 k-points): 36 s on 16 vCPUs (AMD EPYC).", "Together these used 2.4 vCPU-hours."]}}